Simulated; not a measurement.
{"material": "amorphous Hf₈₂Zr₁₀Al₈ oxide", "family": "amorphous high-κ oxides", "design": {"base": "Hf", "second": "Zr", "second_percent": 10, "third": "Al", "third_percent": 8, "fourth": null, "fourth_percent": 0, "nitrogen": 0}, "nominal_atomic_percent": {"Al": 2.7, "Hf": 27.7, "O": 66.22, "Zr": 3.38}, "method": "One cell of this glass, which learned potentials quenched from the melt and DFT then relaxed. One cell's values scatter about the glass's. Springs kept the hot anions from pairing. So fast a quench leaves more disorder than a real glass has, and the composition may really crystallise or unmix. VASP then calculated the cells in r²SCAN+rVV10 at one k-point, without spin. A cell counts as relaxed if no force is over 0.15 eV/Å. A learned potential proposes how the ions follow a strain or a field, and directions in which it slides are pinned. That can leave one cell's modulus a fifth too high. The moduli are Voigt's averages, an upper bound. Neighbours are counted within 1.32 times the cation's usual distance to its three nearest anions, and their means are over the cations. The mean bond length averages each kind of bond's median. The formation energy is from the elements' crystals and molecules, whose runs had their own cutoff and k-meshes, with no correction. The electrons' responses are plain r²SCAN's. The spectrum is of independent electrons on a finer mesh, with the empty bands raised by HSE06's shift. Tauc's line is fitted where α is 30,000 to 200,000 per cm, and no gap is given where it ends well below the cells' lowest transitions. The index is at 633 nm, from ε∞ in a finite field, with that spectrum's dispersion.", "check_against_measurements": {"summary": "Against measurements on dense films and bulk glasses of oxides and oxynitrides, this method's mean error, and its root-mean-square error in a change, were: density 1% low and 5% (45 cases); Young's modulus 18% low and 21% (29 cases); index 1% high and 3% (34 cases); dielectric constant κ 3% low and 37% (76 cases); Tauc gap 13% low and 23% (31 cases, and 1 with no value). Over amorphous materials of all sorts, they were 1% high and 2% for 50 bond lengths, and 1% high and 13% for 53 coordination numbers. No formation energy or thermal conductivity was compared.", "properties": {"density": {"bar": "met", "least_change_taken_as_resolved": "12%"}, "Young's modulus": {"bar": "missed, with an error in a change of 21% (23% among films), against a bar of 11% and 64% for predicting no change", "least_change_taken_as_resolved": "26%"}, "refractive index": {"bar": "missed, with an error in a change of 4.1% among films, against a bar of 3.5% and 19% for predicting no change", "least_change_taken_as_resolved": "7%"}, "dielectric constant κ": {"bar": "missed, with an error in a change of 37% (45% among films), against a bar of 15% and 90% for predicting no change", "least_change_taken_as_resolved": "57%"}, "Tauc gap": {"bar": "missed, with an error in a change of 23%, against a bar of 9% and 39% for predicting no change", "least_change_taken_as_resolved": "26%"}, "mean bond length": {"bar": "missed, with an error in a change of 2.7% among films, against a bar of 2% and 22% for predicting no change", "least_change_taken_as_resolved": "4%"}, "mean coordination number": {"bar": "missed, with an error in a change of 13% (15% among films), against a bar of 10% and 69% for predicting no change", "least_change_taken_as_resolved": "17%"}}}, "atoms_in_the_cell": {"Al": 2, "Hf": 28, "O": 65, "Zr": 3}, "density_g_per_cm3": 8.994, "youngs_modulus_gpa": 142.877, "mean_coordination": 6.303, "mean_bond_length_angstrom": 2.096, "formation_energy_ev_per_atom": -3.687, "static_dielectric_constant": 20.865, "refractive_index": 2.107, "tauc_gap_ev": 5.466, "bulk_modulus_gpa": 144.62, "shear_modulus_gpa": 53.498, "electronic_dielectric_constant": 4.308, "hse06_gap_between_levels_at_gamma_ev": 5.201, "failures": [], "structure_from_the_learned_potential": {"cubic_cell_side_angstrom": 10.578, "positions_angstrom": {"Al": [[6.824, 6.075, 7.047], [2.793, 8.984, 8.427]], "Hf": [[9.869, 3.709, 2.627], [10.233, 2.9, 9.755], [0.491, 9.455, 6.209], [0.32, 9.732, 10.398], [5.487, 8.292, 3.661], [4.85, 0.154, 1.839], [3.176, 1.013, 4.512], [9.632, 6.256, 9.074], [2.207, 8.146, 3.721], [7.119, 2.542, 3.251], [3.752, 7.816, 0.19], [1.604, 5.568, 1.892], [4.243, 4.78, 3.584], [8.242, 3.517, 6.198], [2.608, 5.004, 9.12], [3.656, 6.73, 6.628], [9.539, 7.439, 1.766], [6.739, 3.306, 9.165], [6.257, 0.479, 5.859], [1.615, 1.401, 7.821], [2.523, 2.353, 0.937], [6.604, 5.474, 1.342], [6.478, 8.26, 9.104], [7.885, 0.131, 0.746], [8.304, 9.376, 4.251], [4.631, 3.404, 6.535], [5.01, 0.489, 9.13], [9.997, 6.244, 5.437]], "O": [[2.334, 3.138, 7.155], [2.736, 3.977, 2.32], [0.374, 10.077, 8.289], [0.809, 2.353, 3.776], [5.582, 7.076, 10.551], [8.042, 5.7, 5.818], [8.014, 4.061, 1.96], [6.497, 1.259, 1.821], [1.477, 2.011, 9.686], [0.514, 3.178, 1.09], [3.144, 0.206, 8.286], [3.302, 3.673, 10.303], [10.203, 6.946, 7.315], [9.577, 0.876, 10.188], [8.655, 4.13, 9.217], [0.702, 7.819, 4.974], [4.489, 8.939, 9.105], [5.582, 7.271, 7.332], [0.363, 5.036, 3.883], [6.6, 4.298, 7.337], [9.057, 1.635, 2.246], [3.534, 1.523, 2.586], [4.038, 4.941, 7.744], [9.01, 9.691, 6.506], [2.966, 7.034, 8.603], [7.727, 6.716, 8.475], [9.566, 9.576, 1.55], [6.006, 9.92, 0.151], [1.515, 0.652, 5.916], [4.079, 8.738, 2.037], [2.315, 8.609, 6.791], [6.616, 8.945, 5.252], [10.319, 7.704, 10.277], [10.158, 4.274, 6.289], [5.122, 2.363, 8.301], [4.408, 1.221, 6.125], [2.966, 6.32, 3.16], [7.559, 0.706, 4.341], [7.196, 1.426, 9.734], [4.88, 10.458, 3.985], [5.65, 3.841, 2.631], [10.197, 5.507, 1.535], [7.684, 1.702, 6.99], [3.376, 3.191, 4.787], [8.728, 3.28, 4.322], [2.179, 9.022, 10.124], [1.041, 7.641, 2.144], [5.645, 6.424, 2.898], [8.228, 9.389, 9.598], [4.839, 5.29, 5.448], [7.053, 9.214, 2.579], [8.993, 7.416, 3.77], [2.067, 10.114, 3.656], [2.047, 5.613, 5.877], [6.264, 2.797, 5.178], [10.122, 1.998, 7.894], [6.435, 10.155, 7.793], [3.928, 7.919, 4.877], [0.57, 4.783, 9.222], [5.925, 4.38, 10.472], [8.05, 6.685, 0.728], [10.176, 10.08, 4.341], [1.27, 0.419, 1.172], [3.999, 1.014, 0.214], [2.675, 6.144, 0.331]], "Zr": [[0.211, 0.655, 2.839], [8.693, 0.303, 8.168], [1.385, 3.824, 5.388]]}}, "structure_relaxed_by_dft": {"cubic_cell_side_angstrom": 10.553, "positions_angstrom": {"Al": [[6.785, 6.038, 6.994], [2.788, 8.971, 8.387]], "Hf": [[9.84, 3.736, 2.636], [10.19, 2.89, 9.764], [0.531, 9.522, 6.142], [0.339, 9.732, 10.36], [5.479, 8.278, 3.641], [4.831, 0.152, 1.829], [3.179, 1.01, 4.512], [9.546, 6.218, 9.162], [2.187, 8.092, 3.72], [7.106, 2.534, 3.248], [3.74, 7.799, 0.181], [1.624, 5.529, 1.842], [4.25, 4.778, 3.586], [8.261, 3.492, 6.198], [2.56, 4.994, 9.023], [3.662, 6.734, 6.593], [9.524, 7.434, 1.745], [6.692, 3.283, 9.164], [6.244, 0.473, 5.838], [1.62, 1.435, 7.833], [2.523, 2.34, 0.937], [6.585, 5.466, 1.316], [6.468, 8.216, 9.065], [7.86, 0.118, 0.758], [8.3, 9.337, 4.258], [4.642, 3.404, 6.533], [5.005, 0.471, 9.109], [9.994, 6.23, 5.481]], "O": [[2.307, 3.217, 7.222], [2.775, 3.962, 2.298], [0.386, 10.087, 8.237], [0.815, 2.374, 3.752], [5.571, 7.041, 10.524], [8.032, 5.656, 5.794], [7.984, 4.085, 1.982], [6.476, 1.253, 1.824], [1.425, 1.924, 9.718], [0.532, 3.188, 1.116], [3.138, 0.219, 8.27], [3.215, 3.655, 10.214], [10.162, 6.84, 7.376], [9.534, 0.862, 10.162], [8.594, 4.106, 9.276], [0.671, 7.825, 4.989], [4.482, 8.902, 9.07], [5.57, 7.267, 7.292], [0.373, 5.029, 3.888], [6.604, 4.265, 7.332], [9.021, 1.659, 2.208], [3.503, 1.501, 2.591], [4.077, 4.959, 7.732], [9.007, 9.643, 6.472], [2.908, 7.042, 8.525], [7.686, 6.675, 8.428], [9.567, 9.571, 1.554], [5.973, 9.881, 0.156], [1.509, 0.792, 5.898], [4.057, 8.714, 2.034], [2.345, 8.669, 6.722], [6.602, 8.916, 5.237], [10.313, 7.72, 10.268], [10.159, 4.25, 6.287], [5.092, 2.351, 8.285], [4.399, 1.214, 6.124], [2.972, 6.293, 3.112], [7.546, 0.694, 4.318], [7.148, 1.4, 9.716], [4.876, 10.423, 3.969], [5.636, 3.828, 2.623], [10.172, 5.499, 1.527], [7.663, 1.675, 6.964], [3.376, 3.186, 4.799], [8.727, 3.24, 4.321], [2.187, 9.015, 10.092], [1.028, 7.602, 2.143], [5.639, 6.407, 2.874], [8.203, 9.351, 9.585], [4.89, 5.281, 5.445], [7.061, 9.184, 2.553], [8.977, 7.404, 3.747], [2.039, 10.06, 3.738], [2.066, 5.613, 5.834], [6.246, 2.775, 5.167], [10.079, 2.027, 7.885], [6.435, 10.118, 7.774], [3.927, 7.871, 4.838], [0.525, 4.761, 9.249], [5.858, 4.339, 10.476], [8.083, 6.621, 0.617], [10.14, 10.117, 4.332], [1.299, 0.403, 1.197], [4.004, 1.036, 0.207], [2.677, 6.124, 0.279]], "Zr": [[0.194, 0.681, 2.818], [8.664, 0.281, 8.148], [1.387, 3.797, 5.366]]}}, "run_times": ["melt and quench on the learned potential PET-MAD-S 1.6 (with VASP's single points, to correct its pressure), 6 runs (98 to 103 atoms): 4,239 to 10,500 s each on 4 vCPUs (AMD EPYC, Intel Xeon).", "r²SCAN+rVV10 relaxation in VASP, 6 runs (98 to 103 atoms): 334 to 663 s each on 16 vCPUs (AMD EPYC, Intel Xeon).", "r²SCAN response to a field in VASP, 4 runs (98 to 103 atoms): 1,528 to 2,135 s each on 16 vCPUs (AMD EPYC).", "r²SCAN+rVV10 force constants in VASP, 4 runs (98 to 103 atoms): 446 to 1,071 s each on 16 vCPUs (AMD EPYC, Intel Xeon).", "r²SCAN+rVV10 elastic constants in VASP, 5 runs (98 to 103 atoms): 1,049 to 1,889 s each on 16 vCPUs (AMD EPYC, Intel Xeon).", "HSE06 levels in VASP, 4 runs (98 to 103 atoms): 246 to 630 s each on 16 vCPUs (AMD EPYC).", "r²SCAN optical spectrum in VASP, 4 runs (98 to 103 atoms): 458 to 857 s each on 16 vCPUs (AMD EPYC, Intel Xeon).", "r²SCAN+rVV10 elastic constants in VASP, with no result: 928 s on 16 vCPUs (AMD EPYC)."]}